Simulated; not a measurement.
{"formula": "HgNpSnCl6", "space_group": "P312", "property": "refractive index and optical absorption", "method": {"name": "r²SCAN+rVV10 by independent particles, moved to HSE06's gap, without excitons, local fields, phonons or spin–orbit coupling", "program": "dft", "known_error": "We have no test on magnets, and in our tests on 54 other crystals with direct gaps over 1.2 eV, it missed the refractive index measured below the gap by 3% on average."}, "notes": ["Spin–orbit coupling, which is left out, splits a partly filled f shell, and may change the gap and this spectrum markedly.", "The onsets share the error of HSE06's gap. We have no test on such magnets, and in our tests on four magnetic dioxides of actinides HSE06 missed the measured gap by 0.3 eV on average.", "The remaining notes are on the crystal's structure and ground state.", "A partly filled 5f shell has several states in r²SCAN, and a calculation can end in one that is up to 0.1 eV per atom above the lowest, with another gap and another ranking of the magnetic orders.", "The ground state's moments on neptunium are the spins alone, without the orbital moments that spin–orbit coupling brings. The real moments on neptunium, and their order, may be quite different, or they may vanish.", "r²SCAN puts the filled 5f levels of neptunium too high and the empty ones too low, so the real gap may be much wider than r²SCAN's, as it was by 1.5 to 2 eV in our tests of three dioxides.", "r²SCAN+rVV10 can choose the wrong magnetic order, or give one to a crystal that really has none."], "caution": "Some of these results are doubtful; see the notes after them.", "values": {"refractive_index_at_long_wavelengths": 1.96, "electronic_permittivity": 3.84, "refractive_index_at_589_nm": 1.85, "refractive_index_at_589_nm_by_polarisation": {"across c": 1.91, "along c": 1.72}, "birefringence_at_long_wavelengths": 0.055, "birefringence_at_589_nm": 0.186, "abbe_number": null, "onset_of_direct_absorption_at_1_per_μm_eV": 1.58, "onset_above_band_gap_eV": 0.1, "onset_of_direct_absorption_at_10_per_μm_eV": 1.72, "direct_absorption_at_589_nm_per_μm": 0, "efficiency_of_an_ideal_solar_cell_0.5_μm_thick_by_direct_absorption_percent": 21.9}, "structure": {"cell": {"a": 7.232, "c": 7.238}, "sites": [["Hg", "1a", 0, 0, 0], ["Np", "1d", "1/3", "2/3", 0.5], ["Sn", "1f", "2/3", "1/3", 0.5], ["Cl", "6l", 0.0214, 0.3848, 0.2942]], "relaxed_in": "r²SCAN+rVV10", "starting_structure": "a calculated one from the Alexandria database"}, "ground_state": {"method": "r²SCAN+rVV10", "program": "dft", "energy_above_hull_meV_per_atom": 173, "magnetic_order": "ferromagnetic", "kind_of_order_is_decided_in_this_method": false}, "notes_on_the_results": {"notes": ["Every transition is moved up by 0.77 eV, which makes the least direct gap 1.52 eV, as in HSE06. The band gap in HSE06 is 1.48 eV, and without phonons nothing is absorbed between the two.", "The transition across r²SCAN+rVV10's least direct gap, at Γ, is forbidden or nearly so: its Kane energy 2|p|²/m is under 0.01 eV. The first transition at that point whose mean Kane energy is 1 eV or more lies 2.63 eV higher.", "The polarisations' onsets lie close together: their spread, from where one reaches 1 per μm to where all do, is 0.01 eV.", "Up to 9 eV, the mean ε₂, smoothed by 0.1 eV, has 7 peaks, of which the lowest in energy and the most prominent are 2.1 at 1.8 eV, 2.1 at 4.4 eV, 5.1 at 5.8 eV and 4.9 at 7.0 eV.", "The mean index rises by 0.5337 from 656 to 486 nm, for an Abbe number of 1.6, which doesn't count, since the crystal absorbs at or near those wavelengths.", "Sunlight (AM1.5G) offers 29.8 mA/cm² above the band gap of 1.48 eV, of which a film 500 nm thick on a mirror, with no reflection at its front, absorbs 20.3. With only the radiative loss of a perfect absorber with that gap, a film's efficiency would be 21.9%. That is as uncertain as the absorption near the edge.", "The shift exceeds the gap that it corrects, so the strength of the absorption near the edge is uncertain. Where that absorption is strong, the index is uncertain too, even at long wavelengths. In a magnet one shift for all transitions is crude, and those within an ion's own shell, which colour many such crystals, are missing. With Np, spin–orbit coupling could lower the edge by anything from almost nothing to about 1.2 eV, and no value from this spectrum is corrected for that. If p, d or f levels of Hg and Np form a band edge, spin–orbit coupling mixes them, which can brighten a weak or forbidden transition, though not one that parity forbids. r²SCAN+rVV10 misplaces the f levels of Np, so the transitions from or to them are unreliable.", "The remaining notes are on the crystal's structure and ground state.", "The crystal's relaxation moved far from the starting structure.", "The crystal's strongest bonds, judged by their lengths, formed layers before its relaxation, and now form a three-dimensional network.", "The magnetic order is undecided, since the lowest states are too close to rank with confidence. The spins lie 7.2 Å or more apart and hardly couple, so they would be paramagnetic at all but the lowest temperatures.", "The gap depends on the order: in r²SCAN+rVV10 and on the same k-points, another state, with opposed spins and no net moment, has a gap that is 0.09 eV wider."]}, "run_times": {"this_property": ["HSE06 single point with band energies, 2 runs (9 atoms, 3×3×3 k-mesh, bands at 5 k-points, spin-polarised): 3.1 min each on 16 vCPUs (Intel Xeon).", "PBEsol+U single point, 2 runs (9 atoms, 2×2×2 k-mesh, spin-polarised): 10 to 32 s each on 4 vCPUs (Intel Xeon).", "PBEsol+U search for the lowest filling of the orbitals (9 atoms, 2×2×2 k-mesh, spin-polarised, light settings): 4.0 min on 4 vCPUs (Intel Xeon).", "r²SCAN+rVV10 single point with independent-particle optics, 2 runs (9 atoms, 150 k-points, spin-polarised): 44 s (1 k-point for the optics, 28 empty bands) and 5.4 min (68 empty bands, k·p interpolation between the k-points) on 16 vCPUs (Intel Xeon).", "Together these used 3.6 vCPU-hours."]}}